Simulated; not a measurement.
{"formula": "Li4Ta3NbO12", "space_group": "R3", "property": "point defect", "of": {"defect": "N on O's site", "site": ["O", "9b", 0.0469, 0.3436, 0.6066]}, "method": {"name": "HSE06 supercell at one k-point, with the atoms held where r²SCAN left them after a search in PBEsol, and corrected for its size", "program": "VASP 6.6.1, with our DFT code for the band gap and the permittivities, and pydefect 0.10.1 for the correction", "known_error": "Only two deep acceptors' levels were checked, which were 0.06 and 0.13 eV deeper than measured."}, "notes": ["In such a compound of Nb and Ta, HSE06's gap may be too wide as well as too narrow, and the levels' depths err with it.", "The remaining notes are on the crystal's structure and ground state.", "In a wide-gap oxide of Ti, V, Nb, Ta, Mo or W, the gap in r²SCAN is typically 0 to 15% below the measured edge of absorption, by our tests."], "caution": "Some of these results are doubtful; see the notes after them.", "values": {"host_band_gap_eV": 5.18, "stable_charges": null, "transition_levels": [{"charges": "+3/+2", "above_valence_band_eV": 1.83, "below_conduction_band_eV": 3.36}, {"charges": "+2/-1", "above_valence_band_eV": null, "below_conduction_band_eV": null}]}, "structure": {"cell": {"a": 5.136, "c": 27.638}, "sites": [["Li", "3a", 0, 0, 0], ["Li", "3a", 0, 0, 0.2489], ["Li", "3a", 0, 0, 0.4987], ["Li", "3a", 0, 0, 0.7482], ["Ta", "3a", 0, 0, 0.1405], ["Ta", "3a", 0, 0, 0.3905], ["Ta", "3a", 0, 0, 0.8904], ["Nb", "3a", 0, 0, 0.6402], ["O", "9b", 0.0459, 0.7025, 0.3567], ["O", "9b", 0.0469, 0.3439, 0.1067], ["O", "9b", 0.0469, 0.3436, 0.6066], ["O", "9b", 0.0471, 0.703, 0.8567]], "relaxed_in": "r²SCAN", "starting_structure": "an ordered model of a disordered alloy, made by putting other elements into a structure from the Materials Project or the Crystallography Open Database and relaxing it with the learned potential PET-OMat"}, "ground_state": {"method": "r²SCAN", "program": "our DFT code", "energy_above_hull_meV_per_atom": 1, "magnetic_order": "none"}, "notes_on_the_results": {"notes": ["Charges from +3 to −1 were calculated, in a supercell of 80 atoms whose images lie 10.3 Å apart. There, at one mean-value k-point, away from Γ, VASP relaxed 18 defect structures with PBEsol, and then, with r²SCAN, the best at each charge that the defect held. A relaxation stops, often at its first step in the second functional, once it is predicted to gain under 4 meV more in the first or 8 meV in the second, and that gain is counted. One that runs out of steps may have up to 50 meV left. The size correction (after Kumagai and Oba) uses a static permittivity of 32 to 41 by axis. Of three sites it is on the one that is lowest at a charge of −1, by 0.10 and 0.21 eV in PBEsol. Its other charges were started only there, and on another site its levels may differ. Of the four sites that O has, only three were calculated.", "VASP then ran HSE06 on five of the defect's structures and on the perfect cell, with the atoms held. Those are the states that were stable in r²SCAN or might become so, and the hybrid hasn't tested any other charge. The valence-band top is the perfect cell's highest level, moved by r²SCAN's step from its k-point to the true top, and the gap of 5.2 eV is HSE06's by our DFT code. These values leave out spin–orbit coupling, which narrows the ground state's gap by 0.08 eV.", "The study in r²SCAN has these doubts. The closed shell at a charge of +1 came out unstable beside a stable open one, from whose structure it wasn't started. So a lower form or spin of it may have been missed, and its energy and levels aren't settled. The hybrid ran only on its structures, so a level beside a charge of +1 isn't settled here either.", "As the Fermi level rises through the gap, the defect's charge seems to go from +3 to +2, then −1. (+3/+2) lies 1.83 eV above the valence-band top and 3.36 eV below the conduction-band bottom. (+2/−1) isn't settled, and came out 2.18 eV above the valence-band top and 3.00 eV below the conduction-band bottom. It takes more than one electron at once (negative U), and there the charge +1 lies 0.47 eV higher and 0 lies 0.28 eV higher.", "Counting from the valence-band top, the study from r²SCAN's energies, in the same gap, has (+3/+2) at 1.62 eV; (+2/−1) at 2.09 eV. Not all of that study's levels are settled.", "At a charge of −1, it has 1 Nb at 1.85 Å, 1 Ta at 2.01 Å and 2 Li at 2.05 to 2.23 Å, where O had 1 Nb at 1.90 Å, 2 Li at 2.04 to 2.29 Å and 1 Ta at 2.08 Å. At a charge of +2, with one unpaired electron and 62% of the atoms' spin on one N, it has 1 O at 1.37 Å, 1 Ta at 2.09 Å and 1 Li at 2.28 Å, where O had 1 Nb at 1.90 Å, 2 Li at 2.04 to 2.29 Å and 1 Ta at 2.08 Å, and lies 0.9 Å off the site. At a charge of +3, it has 2 O at 1.45 Å and 1 Ta at 2.20 Å, where O had 1 Nb at 1.90 Å, 2 Li at 2.04 to 2.29 Å and 1 Ta at 2.08 Å, and lies 1.1 Å off the site.", "At a charge of +3, HSE06 leaves a force of 0.9 eV/Å, net of any in the perfect cell, on an atom, so that state might gain up to some tenths of an eV by relaxing.", "No charge more positive than +3 was calculated, though it may reach one, so a level may be missing. Only the nearest neighbours are listed, so longer bonds may be left out."]}, "run_times": {"this_property": ["Our DFT code, r²SCAN single point (20 atoms, 49 k-points): 9 s on 4 vCPUs (AMD EPYC).", "Our DFT code, HSE06 single point with band energies (20 atoms, 32 k-points, bands at 4 k-points): 54 s on 16 vCPUs (AMD EPYC).", "Our DFT code, r²SCAN single point with band energies (20 atoms, 108 k-points, bands at 4 k-points): 15 s on 4 vCPUs (AMD EPYC).", "Our DFT code, r²SCAN DFPT Γ-point phonons, permittivity and Born charges with their ground state (20 atoms, 49 k-points, 49-point k-mesh for the density and further k-points of its own for the field's response): 32 s on 16 vCPUs (AMD EPYC).", "pydefect, finite-size charge corrections, 23 runs: 2 to 3 s each on 4 vCPUs, summing to 54 s.", "Its runs, timed or not, include those on the perfect crystal, and the semilocal search for the defect's structures."]}}